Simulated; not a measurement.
{"formula": "Y5Sb3", "space_group": "P6_3/mcm", "property": "relaxed structure and formation energy", "method": {"name": "r²SCAN+rVV10", "program": "dft", "known_error": "On compounds with a large volume per atom in our tests, it missed measured formation enthalpies by 0.06 eV per atom and volumes by 1.7% on average. Its competing phases and elements may have used one too. Put on one zero, their energies agreed within 0.13 meV per atom in nine of ten, but about one magnetic run in fifty ended in another state."}, "notes": ["A learned potential took the relaxation's first steps, and DFT finished it. No distortion of lower symmetry was looked for, except any that an order of spins or orbitals brings, so the crystal may be unstable against one.", "The values with spin–orbit coupling rest on a further run, with no atom moved and the spins started along c. All the others leave it out.", "The hull is built from a list of measured and predicted phases of these elements, in the same method. Most of those were relaxed by a learned potential and then loosely by DFT, which in a few left the potential's cell as it was.", "In our tests the cohesive energies of 22 transition metals missed by 0.4 eV per atom on average, and a compound carries its elements' errors in proportion.", "The states at the Fermi level are averaged over about 0.1 eV.", "A label such as Y1 counts that element's sites, in the structure's order."], "caution": "Some of these results are doubtful; see the notes after them.", "structure": {"cell": {"a": 8.953, "c": 6.298}, "sites": [["Y", "4d", "1/3", "2/3", 0], ["Y", "6g", 0.2485, 0, 0.25], ["Sb", "6g", 0.6125, 0, 0.25]], "relaxed_in": "r²SCAN+rVV10", "before_relaxation": {"source": "a calculated one from the Materials Project", "space_group": "P6_3/mcm", "cell": {"a": 8.983, "c": 6.336}, "sites": [["Y", "4d", "1/3", "2/3", 0], ["Y", "6g", 0.248, 0, 0.25], ["Sb", "6g", 0.6126, 0, 0.25]]}}, "values": {"formation_energy_eV_per_atom": -1.117, "energy_above_hull_meV_per_atom": 0, "cohesive_energy_eV_per_atom": 4.88, "band_gap_eV": 0.0, "states_at_fermi_level_per_eV_per_atom": 0.61, "unenhanced_sommerfeld_coefficient_mJ_per_K2_per_mol_of_atoms": 1.43, "density_g_per_cm3": 6.15, "volume_Å3_per_atom": 27.33, "magnetic_order": "ferromagnetic", "kind_of_order_is_decided_in_this_method": false, "net_moment_μB_per_formula_unit": 1.24, "formation_energy_with_spin_orbit_eV_per_atom": -1.116, "band_gap_with_spin_orbit_eV": 0.0, "states_at_fermi_level_with_spin_orbit_per_eV_per_atom": 0.61, "dimensions_of_bonding": 3, "is_polar": false, "nearest_neighbours_Å": {"Y–Sb": 3.04, "Y–Y": 3.15}, "neighbours": {"Y1": "8 Y (2 at 3.15 and 6 at 3.77 Å) and 6 Sb at 3.19 Å", "Y2": "5 Sb (2 at 3.04, 1 at 3.26 and 2 at 3.39 Å) and 10 Y (4 at 3.77, 2 at 3.85 and 4 at 3.86 Å)", "Sb": "9 Y at 3.04 to 3.39 Å"}, "shortest_distances_of_other_pairs_Å": {"Sb–Sb": 3.74}, "lowest_mixture_of_other_formulas": [{"formula": "Y2Sb", "space_group": "P4/nmm", "share_of_atoms": 0.75, "formation_energy_eV_per_atom": -0.987, "structure_is_by_analogy": true}, {"formula": "YSb", "space_group": "Fm-3m", "share_of_atoms": 0.25, "formation_energy_eV_per_atom": -1.405, "structure_is_from": "the Materials Project"}], "energy_above_that_mixture_meV_per_atom": -25}, "measured": ["The measured enthalpy of formation is −1.151 ± 0.033 eV per atom, by direct synthesis calorimetry, taken here to be of the form with space group P6_3/mcm (Meschel and Nash, Russian Journal of Physical Chemistry A, 2020).", "A measured enthalpy of formation is usually for about 298 K, and from the elements in their standard states. It includes zero-point motion and the heat that the compound and its elements take up from 0 K, which a calculated formation energy leaves out.", "Measured: formation enthalpy -888.4 kJ/mol (powder, high-temperature direct synthesis calorimetry)."], "notes_on_the_results": {"notes": ["The formation energy is relative to hcp Y (ferromagnetic in r²SCAN+rVV10, unlike the real metal; the moments lower it by about 40 meV per atom) and rhombohedral Sb.", "Learned potentials relaxed some other structures of this formula and put them higher, and DFT didn't calculate them, so one may still be lower. The nearest is in space group Pnma, and is estimated to lie about 15 meV per atom higher.", "The relaxed crystal is itself among the listed phases, one from the Materials Project, and the Materials Project or the COD lists a sample in its space group.", "The magnetic order is undecided, since the lowest states are too close to rank with confidence. DFT often gives a metal weak moments that the real one lacks, so this one's may not be real."]}, "run_times": {"relaxation_and_ground_state": ["r²SCAN+rVV10 single point, 2 runs (16 atoms): 20 s (175 k-points, light settings) and 26 s (36 k-points, spin-polarised) on 4 vCPUs.", "r²SCAN+rVV10 single point, 18 runs (spin-polarised): from 12 s (16 atoms, 175 k-points, light settings) to 3.1 min (32 atoms, 100 k-points, light settings) on 16 vCPUs, summing to 18 min.", "r²SCAN+rVV10 relaxation (16 atoms, 150 k-points, spin-polarised, 5 steps): 25 s on 16 vCPUs (AMD EPYC).", "r²SCAN+rVV10 single point with band energies (16 atoms, 288 k-points, bands at 78 k-points, spin-polarised): 29 s on 16 vCPUs (AMD EPYC).", "r²SCAN+rVV10 single point with density of states (16 atoms, 80 k-points, 640-point k-mesh for the density of states, spin-polarised): 17 s on 16 vCPUs (AMD EPYC).", "r²SCAN+rVV10+SOC single point with density of states (16 atoms, 80 k-points, 640-point k-mesh for the density of states): 4.2 min on 16 vCPUs (AMD EPYC).", "Together these used 6.3 vCPU-hours."]}}